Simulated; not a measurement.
{"formula": "CrCoNi6", "space_group": "Amm2", "property": "relaxed structure and formation energy", "method": {"name": "r²SCAN", "program": "dft", "known_error": "On magnetic metals in our tests, it missed measured formation enthalpies by 0.08 eV per atom and volumes by 2% on average."}, "notes": ["A learned potential took the relaxation's first steps, and DFT finished it. No distortion of lower symmetry was looked for, except any that an order of spins or orbitals brings, so the crystal may be unstable against one.", "The hull is built from a list of measured and predicted phases of these elements, in the same method. Most of those were relaxed by a learned potential and then loosely by DFT, which in a few left the potential's cell as it was.", "In our tests the cohesive energies of 22 transition metals missed by 0.4 eV per atom on average, and a compound carries its elements' errors in proportion.", "The states at the Fermi level are averaged over about 0.1 eV.", "A label such as Ni1 counts that element's sites, in the structure's order.", "The formation energy is relative to antiferromagnetic bcc Cr, ferromagnetic fcc Co (lower in r²SCAN than its usual form) and ferromagnetic fcc Ni.", "Our list of phases has no other structure of this formula, so none was compared.", "r²SCAN puts the magnetic metals Cr, Fe and Co too low in energy beside many of their compounds, so one that has been made can seem unstable, most of all where that element is among its competing phases. In our tests, the formation energies of CoSb, Co₂P, Zr₂Co, HfCo₂, FeGe, FeSi and Cr₃Si lay about 0.1 to 0.2 eV per atom above measured ones, but those of Pt's alloys with Cr or Fe (CrPt₃, FePt, FePt₃ and Fe₃Pt) lay about as far below.", "r²SCAN can give a metal moments that are too large, or that the real one lacks, and can choose the wrong order."], "values": {"formation_energy_eV_per_atom": 0.045, "energy_above_hull_meV_per_atom": 51, "cohesive_energy_eV_per_atom": 4.47, "band_gap_eV": 0.0, "states_at_fermi_level_per_eV_per_atom": 1.0, "unenhanced_sommerfeld_coefficient_mJ_per_K2_per_mol_of_atoms": 2.36, "density_g_per_cm3": 8.91, "volume_Å3_per_atom": 10.79, "magnetic_order": "ferrimagnetic", "kind_of_order_is_decided_in_this_method": true, "net_moment_μB_per_formula_unit": 2.01, "dimensions_of_bonding": 3, "is_polar": true, "nearest_neighbours_Å": {"Co–Ni": 2.45, "Ni–Ni": 2.46, "Cr–Ni": 2.48}, "neighbours": {"Cr": "10 Ni (6 at 2.48 and 4 at 2.50 Å) and 2 Co at 2.49 Å [cuboctahedron]", "Co": "10 Ni (4 at 2.45, 4 at 2.49 and 2 at 2.51 Å) and 2 Cr at 2.49 Å [cuboctahedron]", "Ni1": "2 Co at 2.45 Å and 10 Ni (4 at 2.47, 4 at 2.48 and 2 at 2.49 Å) [cuboctahedron]", "Ni2": "10 Ni at 2.46 to 2.50 Å and 2 Cr at 2.48 Å [cuboctahedron]", "Ni3": "8 Ni (5 at 2.47 and 3 at 2.49 Å), 2 Cr at 2.48 Å and 2 Co at 2.49 Å [cuboctahedron]", "Ni4": "2 Co at 2.45 and 2.51 Å, 8 Ni at 2.46 to 2.50 Å and 2 Cr at 2.50 Å [cuboctahedron]"}, "shortest_distances_of_other_pairs_Å": {"Cr–Cr": 3.51, "Co–Co": 3.51}, "lowest_mixture_of_other_formulas": [{"formula": "CoNi8", "space_group": "I4/mmm", "share_of_atoms": 0.832, "formation_energy_eV_per_atom": -0.007, "structure_is_from": "Alexandria"}, {"formula": "Cr", "share_of_atoms": 0.125}, {"formula": "Co3Ni", "space_group": "P6_3/mmc", "share_of_atoms": 0.043, "formation_energy_eV_per_atom": -0.021, "structure_is_from": "the Materials Project"}], "energy_above_that_mixture_meV_per_atom": 51}, "structure": {"cell": {"a": 3.508, "b": 7.069, "c": 6.961}, "sites": [["Cr", "2a", 0, 0, 0], ["Co", "2b", 0.5, 0, 0.2536], ["Ni", "2a", 0, 0, 0.499], ["Ni", "2b", 0.5, 0, 0.7487], ["Ni", "4d", 0, 0.2492, 0.2499], ["Ni", "4e", 0.5, 0.252, 1.0001]], "relaxed_in": "r²SCAN", "before_relaxation": {"source": "a calculated one from the Alexandria database", "space_group": "Amm2", "cell": {"a": 3.499, "b": 7.103, "c": 7.054}, "sites": [["Cr", "2a", 0, 0, 0], ["Co", "2b", 0.5, 0, 0.2461], ["Ni", "2a", 0, 0, 0.4969], ["Ni", "2b", 0.5, 0, 0.7497], ["Ni", "4d", 0, 0.2489, 0.2483], ["Ni", "4e", 0.5, 0.2498, 0.998]]}}, "run_times": {"relaxation_and_ground_state": ["The learned potential PET-OMat, first guess at the structure, which DFT may not use (8 atoms): 9 s on 4 vCPUs (AMD EPYC).", "r²SCAN single point, 7 runs (8 atoms): from 46 s (512 k-points, light settings) to 3.8 min (512 k-points, spin-polarised, light settings) on 4 vCPUs, summing to 18 min.", "r²SCAN single point, 15 runs (spin-polarised): from 71 s to 4.4 min (both of those: 16 atoms, 256 k-points, light settings) on 16 vCPUs, summing to 31 min.", "r²SCAN single point (16 atoms, 256 k-points, spin-polarised, light settings): 5.7 min on 32 vCPUs (AMD EPYC).", "r²SCAN relaxation, 3 runs (spin-polarised): from 4.9 min (8 atoms, 448 k-points, 7 steps) to 17 min (16 atoms, 216 k-points, 7 steps) on 16 vCPUs (AMD EPYC), summing to 27 min.", "r²SCAN single point, with its SCF unconverged (16 atoms, 256 k-points, spin-polarised, light settings): 16 min on 16 vCPUs (Intel Xeon).", "r²SCAN single point with band energies (8 atoms, 1,008 k-points, bands at 386 k-points, spin-polarised): 3.1 min on 16 vCPUs (AMD EPYC).", "Together these used 25 vCPU-hours."]}}